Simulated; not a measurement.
{"step": "SiH2N(C(CH3)(NCH3))(CH3)* → Me-amd* + SiH2*", "abbreviations": {"Me-amd": "N,N'-dimethylacetamidinate, C4H9N2"}, "face": "NiSi(010)", "about": "Part of a network of reactions for the thermal atomic layer deposition of NiSi on itself. The slab was cut from the crystal at rev-vdW-DF2's lattice (a = 5.156, b = 3.364, c = 5.600 Å), and is 6.7 Å thick, with its lowest 40% of atoms held and Ni and Si outermost. In rev-vdW-DF2 its surface energy is 16% above that of the lowest face that was tried, (111), at chemical potentials midway between those of the film's equilibria with its two neighbouring solids. In rev-vdW-DF2's tests of this slab with Cl, CO and an adatom, a finer k-mesh than the energies' moved an energy of adsorption by up to 0.01 eV (0.9%), a wider cell (where the site was the same) by 0.05 eV (3.9%), and more held layers by 0.03 eV (2.3%), where the percentages are of those energies' mean size. Large adsorbates in the wide cell also shift the top atoms sideways, by up to 0.5 Å, which those tests don't cover. ", "method": "Plane-wave PAW DFT in our DFT code. rev-vdW-DF2 made the structures and vibrations, from starts that learned potentials proposed, and r²SCAN+rVV10, optB88-vdW and RPBE are single points on those structures. optB88-vdW is close kin to rev-vdW-DF2, so their agreement shows little, and RPBE has no dispersion, so it binds large fragments too weakly. A star marks what is adsorbed. Each fragment is alone in its cell on a clean face, where a film that grows is crowded and rough. Energies are electronic, with no zero-point energy unless they say so. The slab is Ni40Si40, with its lowest 32 atoms held, in a cell of 1.16 nm² by 25 Å, with a dipole correction. Its k-mesh is 2×2 shifted for structures and 3×3 shifted for energies, which are extrapolated from a Gaussian smearing of 0.2 eV. Each energy had a search for lower electronic states. rev-vdW-DF2's also tested for a magnet, and the other methods have spin only where it found one. Wavenumbers are with the slab held still, so by the reduced mass the stretch of a bond to one of its atoms is too low, by up to about half where that atom is much the lighter. Reactants and products are each at their lowest found, and apart, from runs that aren't among those timed here. Atoms count as bonded within 1.22 times the sum of their covalent radii plus 0.1 Å, and hollows of different stacking aren't told apart.", "search": "The learned potential PET-MAD began 18 scans and 40 guesses with the bonds half made, and refined the lowest, which it also tried at 24 other places. Another learned potential climbed from 32 copies of the lowest tops. DFT tried 2 of the lowest paths, and a lower one may exist. Moves between sites and conformers are taken to be faster than the step. One calculator jumped between all these structures, which is the likely cause of any warning on its trajectory's energy.", "known_errors": ["Against 15 barriers of small molecules on Ru, Rh, Ir and NiAl, derived from measurements (three are those of functionals that match molecular beams, one of them RPBE), the mean absolute error was 0.41 eV (46% of the mean size) in rev-vdW-DF2, 0.50 (55%) in r²SCAN+rVV10, 0.35 (39%) in optB88-vdW and 0.16 (18%) in RPBE. On average rev-vdW-DF2 put the 7 from the gas 0.56 eV (77%) too low, the 5 splittings on the surface 0.29 eV (31%) too low and the 3 recombinations 0.28 eV (22%) too high. In rev-vdW-DF2, 29 differences between them of over 0.2 eV (0.87 on average) were 58% off, and 86% had the right sign. So rev-vdW-DF2 missed our pass mark (0.2 eV and 25%, with differences under 50% off and 85% right in sign). RPBE met it. Trends between faces are barely tested. No measured case had a halogen, a precursor or a large ligand, or was on Mo or a silicide.", "A random 162 steps were searched again on PET-MAD alone, about three times as hard and from another seed. In rev-vdW-DF2 its top was over 0.1 eV lower (about 14% of a typical barrier) in 24, and that much higher in 11. Only 10 of the lower ones were converged saddles that lead to the products, and those were at most 0.5 eV lower.", "As a test of the program alone, VASP made r²SCAN+rVV10 single points on the same structures for 1099 steps of smaller fragments without spin. Its barriers differed from our DFT code's by a mean 0.004 eV (0.6% of their mean size), and by at most 0.03."], "outcome": "The top is a saddle that was converged on DFT's forces, with a negative curvature along its mode. DFT relaxations from its two sides gave the structures before and after it. Those could stop at 0.05 eV/Å, so either may be a shelf and no true minimum.", "top_above_the_reactants_eV": {"rev-vdW-DF2": 0.4, "r²SCAN+rVV10": 0.49, "optB88-vdW": 0.47, "RPBE": 0.38, "range": "0.11 eV, 25% of their mean size (0.09 eV without RPBE)"}, "reaction_energy_eV": {"rev-vdW-DF2": -0.69, "r²SCAN+rVV10": -0.83, "optB88-vdW": -0.68, "RPBE": -1.07, "range": "0.39 eV, 48% of their mean size (0.15 eV without RPBE)", "signs": "agree"}, "rates": {"about": "By transition-state theory, at kT/h over the highest in free energy of the top and the two sides, with no tunnelling, diffusion or count of equivalent paths. Where two fragments meet, a constant is per site, and is to be multiplied by both coverages. The adsorbate's atoms vibrate harmonically on a rigid slab, with imaginary modes and those under 50 cm⁻¹ raised to that, which understates the entropy of what is loosely bound.", "°C": [200, 300, 400], "forward": {"rev-vdW-DF2_zero_point_change_to_the_top_eV": -0.05, "rev-vdW-DF2_prefactor_over_the_top_at_300_°C_per_s": "5.4e+12", "log10_rate_constant_per_s": {"rev-vdW-DF2": [8.9, 9.7, 10.2], "r²SCAN+rVV10": [8.0, 8.9, 9.5], "optB88-vdW": [8.2, 9.0, 9.6], "RPBE": [9.1, 9.8, 10.3], "range": [1.1, 0.9, 0.8], "range_without_RPBE": [0.9, 0.8, 0.7]}}, "backward": {"rev-vdW-DF2_zero_point_change_to_the_top_eV": -0.07, "rev-vdW-DF2_prefactor_over_the_top_at_300_°C_per_s": "4.7e+11", "log10_rate_constant_per_s": {"rev-vdW-DF2": [0.7, 2.6, 4.0], "r²SCAN+rVV10": [-1.6, 0.7, 2.3], "optB88-vdW": [0.1, 2.1, 3.6], "RPBE": [-3.1, -0.5, 1.3], "range": [3.8, 3.1, 2.7], "range_without_RPBE": [2.3, 1.9, 1.7]}}}, "in_rev-vdW-DF2": {"apart": {"SiH2N(C(CH3)(NCH3))(CH3)*": "N to 1 Si; C to 1 Si; N to 1 Ni; Si to 1 Ni and 1 Si; H to 1 Ni", "Me-amd*": "N to 1 Si (×2)", "SiH2*": "Si to 1 Ni and 2 Si; H to 1 Ni"}, "along_the_path": {"before": {"eV_against_the_top_on_the_structures_mesh": -0.16, "parting_N11–Si16_Å": 1.99, "bonded": "N to 1 Ni and 1 Si; C to 1 Si; N to 1 Si; Si to 1 Ni and 2 Si; H to 1 Ni"}, "top": {"eV_against_the_top_on_the_structures_mesh": 0.0, "parting_N11–Si16_Å": 2.6, "bonded": "N to 1 Ni and 1 Si; C to 1 Si; N to 1 Si; Si to 2 Ni and 1 Si; H to 1 Ni"}, "after": {"eV_against_the_top_on_the_structures_mesh": -0.34, "parting_N11–Si16_Å": 3.67, "bonded": "N to 1 Ni and 1 Si; C to 1 Si; N to 1 Si; Si to 2 Ni and 1 Si; H to 1 Ni"}}, "at_the_top": {"bonds_to_the_slab_Å": {"N5–Si(s)": [1.89], "N5–Ni(s)": [2.1], "C6–Si(s)": [1.96], "N11–Si(s)": [1.85], "Si16–Ni(s)": [2.25, 2.53], "Si16–Si(s)": [2.39], "H17–Ni(s)": [1.54]}, "own_bonds_Å": {"C1–N5": 1.49, "N5–C6": 1.53, "C6–C7": 1.53, "C6–N11": 1.52, "N11–C12": 1.48, "Si16–H17": 1.76, "Si16–H18": 1.51}, "bader_charge_e": -1.73, "bader_charges_e": {"C1": 0.29, "N5": -1.24, "C6": -0.04, "C7": 0.02, "N11": -1.32, "C12": 0.3, "Si16": 1.16}, "work_function_eV": {"clean": 5.01, "with_it": 4.08}, "d_band_centre_of_the_bonded_atoms_when_clean_eV": -1.77, "largest_move_of_a_slab_atom_Å": 0.31, "wavenumbers_cm-1": "105i 110 138 171 186 203 238 248 263 273 291 303 317 346 361 388 460 499 513 562 634 690 704 763 920 987 1000 1025 1047 1074 1085 1090 1129 1168 1353 1382 1393 1418 1425 1426 1444 1450 1457 1734 2062 2910 2932 2947 2973 2990 3004 3011 3018 3029", "structure_Å": "C1 0.00 0.00 2.70; H2 0.47 0.84 3.22; H3 -0.72 -0.49 3.37; H4 0.79 -0.73 2.46; N5 -0.63 0.44 1.43; C6 -1.71 1.51 1.57; C7 -2.57 1.18 2.80; H8 -2.01 1.25 3.74; H9 -3.43 1.86 2.88; H10 -2.97 0.16 2.71; N11 -1.24 2.95 1.62; C12 -0.47 3.37 2.81; H13 -0.38 4.47 2.80; H14 0.55 2.96 2.80; H15 -0.99 3.08 3.73; Si16 -3.27 4.56 1.43; H17 -4.15 3.05 1.57; H18 -3.35 4.75 2.92; Si(s) -0.68 -0.88 0.08; Ni(s) 0.90 0.71 0.01; Si(s) -2.81 1.47 -0.05; Si(s) -0.64 3.78 0.08; Si(s) -2.83 6.49 0.09; Ni(s) -5.00 5.62 -0.08; Ni(s) -4.36 3.16 0.05"}}, "run_times": ["a search for a fragment's poses with the learned potential PET-MAD (98 atoms): 1,011 s on 16 vCPUs (Intel Xeon).", "a search for a step's saddles with the learned potential PET-MAD (98 atoms): 2,349 s on 16 vCPUs (Intel Xeon).", "rev-vdW-DF2 search for a saddle and its ends in our DFT code, with the learned potential PET-MAD choosing the steps (98 atoms): 588 s on 16 vCPUs (AMD EPYC).", "rev-vdW-DF2 relaxation of a slab in our DFT code (80 atoms): 40 s on 16 vCPUs (Intel Xeon).", "rev-vdW-DF2 single point on a slab in our DFT code, with a search for lower electronic states, 3 runs (80 to 98 atoms): 38 to 545 s each on 16 vCPUs (AMD EPYC, Intel Xeon).", "r²SCAN+rVV10 single point on a slab in our DFT code, with a search for lower electronic states, 2 runs (80 to 98 atoms): 124 to 477 s each on 16 vCPUs (AMD EPYC, Intel Xeon).", "optB88-vdW single point on a slab in our DFT code, with a search for lower electronic states, 2 runs (80 to 98 atoms): 35 to 108 s each on 16 vCPUs (AMD EPYC, Intel Xeon).", "RPBE single point on a slab in our DFT code, with a search for lower electronic states, 2 runs (80 to 98 atoms): 28 to 75 s each on 16 vCPUs (AMD EPYC).", "searches for saddles and their ends with a learned potential, and not DFT (98 atoms): 10 s on one shared H100.", "rev-vdW-DF2 force constants of an adsorbate by finite differences in our DFT code, 3 runs (98 atoms): 541 to 1,568 s each on 16 vCPUs (AMD EPYC, Intel Xeon)."]}